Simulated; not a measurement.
{"formula": "Zr2Mo4C3As3", "space_group": "C2/c", "property": "relaxed structure and formation energy", "method": {"name": "r²SCAN", "program": "dft", "known_error": "On compounds other than oxides and halides in our tests, it missed measured formation enthalpies by 0.06 eV per atom and volumes by 1.6% on average. Its competing phases and elements may have used any of our builds. Put on one zero, their energies agreed within 0.13 meV per atom in nine of ten, but about one magnetic run in fifty ended in another state."}, "notes": ["A learned potential took the relaxation's first steps, and DFT finished it. No distortion of lower symmetry was looked for, except any that an order of spins or orbitals brings, so the crystal may be unstable against one.", "The hull is built from a list of measured and predicted phases of these elements, in the same method. Most of those were relaxed by a learned potential and then loosely by DFT, which in a few left the potential's cell as it was.", "In our tests the cohesive energies of 22 transition metals missed by 0.4 eV per atom on average, and a compound carries its elements' errors in proportion.", "The states at the Fermi level are averaged over about 0.1 eV.", "A label such as Mo1 counts that element's sites, in the structure's order.", "The formation energy is relative to ω-Zr (lower in r²SCAN than its usual form), bcc Mo, graphite and black As (not its usual form).", "Our list of phases has no other structure of this formula, so none was compared."], "values": {"formation_energy_eV_per_atom": -0.496, "energy_above_hull_meV_per_atom": 80, "cohesive_energy_eV_per_atom": 5.94, "band_gap_eV": 0.0, "states_at_fermi_level_per_eV_per_atom": 0.44, "unenhanced_sommerfeld_coefficient_mJ_per_K2_per_mol_of_atoms": 1.03, "density_g_per_cm3": 8.03, "volume_Å3_per_atom": 14.25, "magnetic_order": "none", "dimensions_of_bonding": 3, "is_polar": false, "nearest_neighbours_Å": {"Mo–C": 2.15, "Zr–C": 2.29, "Mo–As": 2.69}, "neighbours": {"Zr": "3 C (2 at 2.29 and 1 at 2.30 Å), 3 As at 2.71 Å, 8 Mo at 2.99 to 3.35 Å and 2 Zr at 3.17 and 3.46 Å [ZrC₃As₃ octahedron, angles 83 to 93°]", "Mo1 and Mo2": "3 C at 2.15 to 2.18 Å, 3 As at 2.69 to 2.71 Å, 5 Mo (2 at 2.77 to 2.80 and 3 at 3.29 to 3.34 Å) and 4 Zr at 2.99 to 3.35 Å [MoC₃As₃ octahedron, angles 72 to 100°]", "C1 and C2": "4 Mo at 2.15 to 2.18 Å and 2 Zr at 2.29 to 2.30 Å", "As1 and As2": "4 Mo at 2.69 to 2.71 Å and 2 Zr at 2.71 Å"}, "lowest_mixture_of_other_formulas": [{"formula": "MoC", "space_group": "P-6m2", "share_of_atoms": 0.458, "formation_energy_eV_per_atom": -0.159, "structure_is_from": "the Materials Project"}, {"formula": "ZrAs", "space_group": "P6_3/mmc", "share_of_atoms": 0.333, "formation_energy_eV_per_atom": -1.332, "structure_is_from": "the Materials Project"}, {"formula": "Mo5As4", "space_group": "I4/m", "share_of_atoms": 0.188, "formation_energy_eV_per_atom": -0.315, "structure_is_from": "the Materials Project"}, {"formula": "C", "share_of_atoms": 0.021}], "energy_above_that_mixture_meV_per_atom": 80}, "structure": {"cell": {"a": 9.918, "b": 5.756, "c": 12.422, "beta": 105.26}, "sites": [["Zr", "8f", 0.0487, 0.0828, 0.8944], ["Mo", "8f", 0.1126, 0.4198, 0.0855], ["Mo", "8f", 0.2198, 0.4169, 0.4151], ["C", "4c", 0.25, 0.25, 0], ["C", "8f", 0.0829, 0.2498, 0.5002], ["As", "4e", 0, 0.555, 0.25], ["As", "8f", 0.1811, 0.0996, 0.2486]], "relaxed_in": "r²SCAN", "before_relaxation": {"source": "a calculated one from the Open Quantum Materials Database", "space_group": "C2/c", "cell": {"a": 9.879, "b": 5.715, "c": 12.667, "beta": 104.86}, "sites": [["Zr", "8f", 0.0481, 0.0831, 0.8942], ["Mo", "8f", 0.1115, 0.4152, 0.0856], ["Mo", "8f", 0.2223, 0.418, 0.4153], ["C", "4c", 0.25, 0.25, 0], ["C", "8f", 0.084, 0.2521, 0.5004], ["As", "4e", 0, 0.5517, 0.25], ["As", "8f", 0.1822, 0.0987, 0.2485]]}}, "notes_on_the_results": {"notes": ["Through its 3 C and 3 As, Zr shares a face with 1 Zr, edges with 1 Zr and 8 Mo, and corners with 1 Zr (Zr–C–Zr 180°) and 8 Mo. Through its 3 C and 3 As, each Mo shares a face with 1 Mo, edges with 4 Zr and 5 Mo, and corners with 4 Zr and 5 Mo (Mo–C/As–Mo 146 to 180°).", "No lower state came from starting with parallel or opposed spins. The first, coarse run had moments, which died in the relaxation."]}, "run_times": {"relaxation_and_ground_state": ["The learned potential PET-MAD, first guess at the structure, which DFT may not use (24 atoms): 13 s on 4 vCPUs (AMD EPYC).", "r²SCAN single point, 12 runs: from 11 s (24 atoms, 96 k-points, light settings) to 55 s (48 atoms, 48 k-points, spin-polarised, light settings) on 16 vCPUs, summing to 6.0 min.", "r²SCAN relaxation, 2 runs (24 atoms, 144 k-points, spin-polarised, 8 steps): 74 to 99 s each on 16 vCPUs (Intel Xeon).", "r²SCAN single point with band energies (24 atoms, 144 k-points, bands at 219 k-points): 43 s on 16 vCPUs (Intel Xeon).", "Together these used 2.6 vCPU-hours."]}}